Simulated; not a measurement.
{"formula": "KLiZn2Br6", "space_group": "C2/c", "property": "spin–orbit splittings at the band edges", "method": {"name": "r²SCAN with spin–orbit coupling", "program": "dft", "known_error": "In our tests on 11 semiconductors with no atom heavier than tellurium, r²SCAN's split-off energies were typically 5% under the measured ones (in Carrier and Wei, arXiv:cond-mat/0403409), while its gaps are usually too narrow, and its spin splittings have had only one test against measurement (Sakano et al., arXiv:1205.3005)."}, "notes": ["The bands, and so the gap, were made self-consistent with spin–orbit coupling, with no atom moved.", "The crystal has an inversion, which with time reversal keeps every level twofold, so no band's spins are split.", "The remaining notes are on the crystal's structure and ground state.", "The gap of a halide in r²SCAN+rVV10 is typically 25 to 35% too narrow, by our tests."], "caution": "Some of these results are doubtful; see the notes after them.", "structure": {"cell": {"a": 13.875, "b": 12.524, "c": 7.551, "beta": 111.17}, "sites": [["K", "4e", 0, 0.147, 0.25], ["Li", "4e", 0, 0.7992, 0.25], ["Zn", "8f", 0.1933, 0.4301, 0.2031], ["Br", "8f", 0.1214, 0.0639, 0.6707], ["Br", "8f", 0.1324, 0.2635, 0.0519], ["Br", "8f", 0.1306, 0.4262, 0.4723]], "relaxed_in": "r²SCAN+rVV10", "starting_structure": "a calculated one from the Alexandria database"}, "values": {"r²SCAN_gap_without_the_coupling_eV": 3.98, "r²SCAN_gap_with_the_coupling_eV": 3.88, "valence_top_at": "Γ", "conduction_bottom_at": "Γ", "valence_spin_splitting_meV": 0, "valence_spin_splitting_coefficient_α_eV_Å": 0, "conduction_spin_splitting_meV": 0, "conduction_spin_splitting_coefficient_α_eV_Å": 0}, "ground_state": {"method": "r²SCAN+rVV10", "program": "dft", "energy_above_hull_meV_per_atom": 52, "magnetic_order": "none"}, "notes_on_the_results": {"notes": ["Without the coupling, the valence edge at Γ has three levels within 193 meV. With it, the second pair of levels there lies 110 meV lower than the first, and the third 316 meV lower. The closest fit to one threefold level has a split-off energy of 220 meV. That doesn't count as a value, since without the coupling another level lies only 158 meV beyond them, and may be among those pairs.", "Without the coupling, the conduction edge isn't a threefold level that lies clear of the other bands, so it gets no split-off energy."]}, "run_times": {"this_property": ["r²SCAN single point (20 atoms, 18 k-points): 5 s on 4 vCPUs (AMD EPYC).", "r²SCAN single point (20 atoms, 75 k-points): 6 s on 16 vCPUs (AMD EPYC).", "r²SCAN single point with band energies, 2 runs (20 atoms, 18 k-points): 4 s (bands at 18 k-points) and 8 s (bands at 50 k-points) on 16 vCPUs (AMD EPYC).", "r²SCAN+SOC single point with band energies (20 atoms, 18 k-points, with a search for the band edges over many further k-points): 12 s on 16 vCPUs (AMD EPYC).", "Together these used 8.3 vCPU-minutes."]}}